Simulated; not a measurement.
{"title": "Selective deposition: MoO₂Cl₂ [dichlorodioxomolybdenum] on a layer of the inhibitor PhSH [benzenethiol] on amorphous Si₃N₄ with 4.3 NH₂ and 4.3 NH per nm²", "layer": {"each_molecule_binds_by": "PhSH + NH₂* → C₆H₅S* + NH₃", "molecules_in_the_full_cell": 4, "molecules_per_nm2": 3.4, "note": "The layer is taken as given here, whether or not it would form and last at a process's temperature."}, "notation": "A star marks what is bound to the surface, and an inhibitor's group is written as its formula in square brackets.", "series": [{"series": "Selective deposition: MoO₂Cl₂ [dichlorodioxomolybdenum] on a layer of PhSH [benzenethiol] on each surface", "what_changes": "the surface"}, {"series": "Selective deposition: each precursor on a layer of PhSH [benzenethiol] on amorphous Si₃N₄ with 4.3 NH₂ and 4.3 NH per nm²", "what_changes": "the precursor"}, {"series": "Selective deposition: MoO₂Cl₂ [dichlorodioxomolybdenum] on a layer of each inhibitor on amorphous Si₃N₄ with 4.3 NH₂ and 4.3 NH per nm²", "what_changes": "the inhibitor"}], "method": {"slab": "The slab was cut from a glass that learned NEP potentials quenched from the melt, and that r²SCAN+rVV10 relaxed to zero stress. Its lower part is held, and the cut bonds there are capped with H. The learned PET-MAD-S 1.6 annealed both the glass and the slab's top, and r²SCAN+rVV10 then chose among several forms. Learned potentials proposed the layer's packing. For this record DFT relaxed all but the 39 held atoms of the slab's 141 (Si₃₁C₂₄H₄₀N₄₂S₄), in a periodic cell of 10.73 by 10.87 Å at 87° (1.16 nm²) that is 30 Å high. Those atoms and that height are the full layer's.", "dft": "Plane-wave PAW DFT, with a cutoff of 540 eV (around which the plane waves fade out), the Γ point alone, Gaussian smearing of 0.01 eV and a dipole correction. Each gas is one molecule in a box, at the same cutoff. Structures were converged on r²SCAN+rVV10's own forces, to 0.05 eV/Å, or at worst 0.1, unless a doubt says otherwise, by our optimiser, in which a learned potential only chooses the next point. Each energy is then a single point with a search for lower electronic states, magnetic ones included. The values in HSE06-D3(BJ), optB88-vdW, rev-vdW-DF2 and ωB97M-V are such single points on r²SCAN+rVV10's structures, and not those methods' own minima or saddles.", "search": "The structures were proposed by the potential PET-MAD (PET-MAD-S 1.6, learned from r²SCAN without spin), with D3(BJ) added. For binding, the whole precursor was dropped on the layer from up to 32 starts, and the lowest were briefly annealed with the layer. A reaction's own start counts as bound too, unless the potential's way in to it has a hump that would hinder it. A lower start behind such a hump is noted, or listed as a reaction if it binds by over 1.8 eV. Each search's energies count from the lowest, in DFT, of a few forms of the layer alone, among them any lower one that it had itself made. These reactions were searched, unless a note says otherwise: up to three sorts with the face itself, at the roomiest places that the layer leaves, and the likeliest of a few sorts of attack on the inhibitor. For each, the precursor was lowered into the layer from up to 32 starts, held with its bonds half made, and annealed. The lowest structures were climbed to saddles, or scanned along those bonds. Where the top was low, the precursor was also drawn back out by stages, to look for a higher point on its way in. DFT then converged the best path's top and its products, but didn't follow the path between them. A saddle has a negative curvature in DFT along the reacting bonds, and may have soft unstable motions besides. Where none was reached, the top is a structure that springs held, without the springs' energy, which can lie above or below the true saddle. Where the way in has a top too, the values are for the one whose free energy at 500 K is estimated to be higher, and each rate takes whichever is higher by its own method and temperature. A second learned potential also annealed some of the best structures, and its structure is used where DFT found that clearly lower. A lower pose or path, or another reaction altogether, may exist.", "states": "All of these are r²SCAN+rVV10's, unless a key names another method. An atom's number is its place in the cell, and a bonded neighbour is any atom within about 1.3 times the sum of the covalent radii, which at a saddle can be a mere contact. Energies count from the surface before the step, with any arriving gas far away. A slab's gap and edges are those of the whole thin slab at its k-points, surface states and underside included, so they aren't the material's own. The dipole is the whole cell's, and is positive where its positive end is on top. The room above a site is the mean distance to the inhibitors' nearest heavy atom from points 1.5, 3 and 4.5 Å above it, each counted up to 6 Å. Positions are those of the precursor and the atoms that hold it, with the vacuum along +z.", "rates": "Rates are by transition-state theory, from each named method's energies on r²SCAN+rVV10's structures, with a value for each temperature. The spread is the range of the methods' logarithms. rev-vdW-DF2 and optB88-vdW are close kin, so their agreement shows little. Gases are ideal, with their translation, rigid rotation, symmetry number and spin. Calculated vibrations are r²SCAN+rVV10's harmonic ones, of the whole molecule and of the surface's light atoms that it engages. A small imaginary one counts as real, and any under 50 cm⁻¹ is raised to that. Estimated vibrations come from a rule of ours, which turns a gas's rigid motions into soft vibrations and is fitted to calculated ones, so their prefactors are only typical ones. On 919 calculated states, most of them outside that fit, it misses the free energy's thermal part by 12% on average (about 13-fold in a rate at 280 °C), and by far more with bulky ligands, so it's shifted to match a like calculated state where there is one. Every site is taken to cover 0.2 nm², to match the calculated one, to ignore its neighbours and to trap each molecule that strikes it while it's empty. Desorption follows from that by detailed balance. “At once” marks a constant over kT/h, about 10¹³ s⁻¹, where this theory fails and no spread is given. A reaction's rate is how fast an unreacted site is converted for good, if that were its only reaction. A product can fall back until its by-product leaves, or until a further step uses it up, which is assumed to take a second. Only the time that a site spends unreacted is counted, so a rate can exceed that step's. The rate includes the wait for a molecule, so it can't exceed the collisions, and methods that all reach that limit may still differ on the barrier. Tunnelling, other conformers and a weakly bound molecule's free gliding are left out, so the spread isn't the whole error. These are single steps on an ideal face, and not rates of growth."}, "known_errors": ["This method's transition states missed our check against measurements: r²SCAN+rVV10 put 18 of 19, mostly of small molecules on silicon and metals, lower against the gas than experiments do, and was off by 0.38 eV on average (76% of their mean size, or 3.7 decades in a rate at 250 °C), and rev-vdW-DF2 by 0.30 eV (59%). A second check judged r²SCAN+rVV10's mean errors by pass marks that we fixed beforehand. Its measurements are mostly of small molecules, and its desorptions mostly of weakly bound ones, near 200 K. The 55 free-energy barriers to desorption from metals were 22% off, mostly too high, which passes, but is no better than guessing one value for all (rev-vdW-DF2 was 30% off, mostly too low, and misses). Without Au and Ag r²SCAN+rVV10's error is 32%, which would miss. The 31 on bare oxides and graphite were 18% off, which passes (rev-vdW-DF2 was 29% off, and misses). The 20 prefactors of desorption were 1.5 decades off, mostly too high, which only just passes, but is no better than guessing one value for all. The 16 free-energy barriers to a first reaction on metals were 26% off, mostly too low, which misses (rev-vdW-DF2 was 26% off, mostly too low, and misses). The 14 free-energy barriers to a layer's decomposition on metals were 51% off, mostly too high, which misses, and is no better than guessing one value for all (rev-vdW-DF2 was 50% off, and misses). The worst was four times too high, in a perfect layer that left its fragments no free site, and 3 more layers gave no value. The 10 chances that a precursor reacts at a collision were 4.2 decades off, too high in 8, which misses, and is no better than guessing one value for all (rev-vdW-DF2 was 4.0 decades off, too high in 8, and misses). About half of those references are our estimates from the dose that saturates a face, whereas the calculation is for its best site. The 12 chances that H₂ or CH₄ reacts at a collision with a metal were 1.6 decades off, too high in 12, which passes (rev-vdW-DF2 was 1.0 decades off, too high in 10, and passes). The 43 full layers' densities were 27% off, which misses. On metals the outcome was right for 42 of 43 molecules that react on heating, and 18 of 27 that leave whole, which misses. Another 5 of its slowest cases hadn't ended. No rate was checked for a precursor of Mo, Ru or Hf, on a native oxide, or for any precursor on a layer.", "The layer is one packing in a small periodic cell, on an ideal slab, and a missing molecule repeats in every cell. A real layer has a range of gaps, and boundaries and dirt, and can spread aside to make room. A co-reactant can also change it, as by hydrolysing a silane's remaining ligands. So these numbers don't say whether a real film grows. No barrier in a layer has been checked against a measurement.", "Forty cases on layers were searched again, from another seed and with twice the effort. In r²SCAN+rVV10, 76 bound states moved by 0.06 eV on average (5% of the binding), and three were lower by 0.2 to 0.9 eV. 126 reactions' tops moved by 0.15 eV (13% of their mean distance from the gas's level): 12 were lower by 0.2 to 1.3 eV, and 14 higher by 0.2 to 1.0. So the fastest rate at 250 °C moved over a hundredfold on 17 of 75 faces. Both searches share their potentials and their rules for sites, and can miss the same path.", "Outside the rates, energies are electronic ones, extrapolated to no smearing, with no zero-point, thermal or entropy terms and no spin–orbit coupling. They hold for this slab and coverage, and the slab's size wasn't varied for this case.", "These are calculated steps on ideal slabs, and no forecast of whether or where a film grows, even where the methods agree. A rule that we built on such steps called 22 of 50 published cases of selective deposition rightly (44%), where always saying “no selectivity” gets 25.", "The Si₃N₄ slab isn't in its lowest form. The values here count from the slab as it was prepared, unless they say otherwise."], "doubts": ["This is one patch of 1.2 nm² of one glass, whose sites differ from each other and from other patches'. Its top has tetrahedra that share an edge, which may be unusually reactive."], "on_the_full_layer": {"the_layer_alone": {"room_above_the_roomiest_site_Å": 2.2, "gap_eV": {"r²SCAN+rVV10": 3.53, "HSE06-D3(BJ)": 4.48}, "band_edges_from_the_vacuum_eV": {"r²SCAN+rVV10": {"highest_filled": -5.2, "lowest_empty": -1.67}, "HSE06-D3(BJ)": {"highest_filled": -5.82, "lowest_empty": -1.34}}, "dipole_e_Å": 0.06}, "binding": {"value": {"quantity": "adsorption energy of the whole precursor, which is negative where it binds", "eV": {"r²SCAN+rVV10": -0.62, "HSE06-D3(BJ)": -0.8, "optB88-vdW": -0.63, "rev-vdW-DF2": -0.41, "ωB97M-V": -0.66}, "agreement": "The slab's 5 methods with dispersion agree on the sign, and span 0.39 eV, or 63% of r²SCAN+rVV10's value."}, "held_by": "bonding of its Mo to the face's N and hydrogen bonding of its O to the face's H", "shortest_distances_Å": {"its O to the face's H": 2.09, "its Mo to the face's N": 2.25}, "height_of_its_Mo_above_the_undisturbed_layer's_highest_heavy_atom_Å": -2.8, "bader_charge_of_the_bound_molecule_e": -0.26}, "reactions": [{"sort": "exchange of its Cl with the face's N–H", "equation": "N–H* + MoO₂Cl₂ → N–MoO₂Cl* + HCl", "outcome": "DFT converged a saddle, which in the learned potential leads from the whole precursor to the products. On the way in between the inhibitors, the potential found no hump that lay above both its own top of the reaction and a level 1.1 eV under the gas.", "values": [{"quantity": "energy of the saddle, from the layer and the gas apart", "eV": {"r²SCAN+rVV10": 0.79, "HSE06-D3(BJ)": 0.66, "optB88-vdW": 0.76, "rev-vdW-DF2": 0.93, "ωB97M-V": 0.89}, "agreement": "The slab's 5 methods with dispersion agree on the sign, and span 0.27 eV, or 34% of r²SCAN+rVV10's value."}, {"quantity": "barrier, from the bound precursor to the saddle", "eV": {"r²SCAN+rVV10": 1.41, "HSE06-D3(BJ)": 1.46, "optB88-vdW": 1.39, "rev-vdW-DF2": 1.34, "ωB97M-V": 1.56}, "agreement": "The slab's 5 methods with dispersion span 0.22 eV, or 16% of r²SCAN+rVV10's value."}, {"quantity": "reaction energy with all the products on the surface, from the layer and the gas apart", "eV": {"r²SCAN+rVV10": 0.35, "HSE06-D3(BJ)": 0.17, "optB88-vdW": 0.3, "rev-vdW-DF2": 0.51, "ωB97M-V": 0.31}, "agreement": "The slab's 5 methods with dispersion agree on the sign, and span 0.34 eV, or 97% of r²SCAN+rVV10's value."}, {"quantity": "reaction energy with its last product in the gas, from the layer and the gas apart", "eV": {"r²SCAN+rVV10": 0.7, "HSE06-D3(BJ)": 0.47, "optB88-vdW": 0.64, "rev-vdW-DF2": 0.77, "ωB97M-V": 0.68}, "agreement": "The slab's 5 methods with dispersion agree on the sign, and span 0.30 eV, or 43% of r²SCAN+rVV10's value."}], "states": [{"state": "the reaction's top", "energy_eV": 0.79, "lengths_Å": {"Mo142–N72": 2.03, "N72–H90": 1.46, "Mo142–Cl146": 2.89, "H90–Cl146": 1.46}, "height_of_its_Mo_above_the_undisturbed_layer's_highest_heavy_atom_Å": -3.1, "bonded_neighbours_Å": {"N72": "Si69 1.77, Si59 1.81, Mo142 2.03", "H90": "Cl146 1.46", "Mo142": "O144 1.68, O143 1.69, N72 2.03, Cl145 2.30, Cl146 2.89", "Cl146": "H90 1.46, Mo142 2.89"}, "bader_charges_e": {"N72": -2.0, "H90": 0.41, "Mo142": 2.49, "Cl146": -0.52}, "gap_eV": {"r²SCAN+rVV10": 2.25, "HSE06-D3(BJ)": 2.98}, "dipole_e_Å": -0.24}, {"state": "the products on the surface", "energy_eV": 0.35, "lengths_Å": {"Mo142–N72": 1.93, "N72–H90": 3.56, "Mo142–Cl146": 3.4, "H90–Cl146": 1.31}, "height_of_its_Mo_above_the_undisturbed_layer's_highest_heavy_atom_Å": -3.1, "bonded_neighbours_Å": {"N72": "Si69 1.74, Si59 1.77, Mo142 1.93", "H90": "Cl146 1.31", "Mo142": "O144 1.68, O143 1.70, N72 1.93, Cl145 2.30", "Cl146": "H90 1.31"}, "bader_charges_e": {"N72": -2.02, "H90": 0.35, "Mo142": 2.5, "Cl146": -0.38}, "gap_eV": {"r²SCAN+rVV10": 2.57, "HSE06-D3(BJ)": 3.27}, "dipole_e_Å": -0.12}, {"state": "the surface without what leaves", "energy_eV": 0.7, "lengths_Å": {"Mo142–N72": 1.91}, "height_of_its_Mo_above_the_undisturbed_layer's_highest_heavy_atom_Å": -3.0, "bonded_neighbours_Å": {"N72": "Si69 1.76, Si59 1.77, Mo142 1.91", "Mo142": "O144 1.68, O143 1.70, N72 1.91, Cl145 2.28"}, "bader_charges_e": {"N72": -2.01, "Mo142": 2.5}, "gap_eV": {"r²SCAN+rVV10": 2.19, "HSE06-D3(BJ)": 2.88}, "dipole_e_Å": -0.13}], "positions_Å": {"the reaction's top": "Si59 -0.07 8.58 12.39; Si69 2.18 9.42 12.77; N72 0.93 8.82 13.88; H90 1.97 8.23 14.71; Mo142 0.11 9.19 15.69; O143 -1.40 9.85 15.30; O144 -0.23 7.59 16.10; Cl145 0.54 9.98 17.81; Cl146 2.92 8.52 15.78"}}, {"sort": "an attack at the S that anchors the inhibitor, with a ligand going to the face's Si", "equation": "[C₆H₅S]* + MoO₂Cl₂ → Cl* + [C₆H₅S]MoO₂Cl", "outcome": "DFT converged a saddle, which in the learned potential leads from the whole precursor to the products. On the way in between the inhibitors, the potential found no hump that lay above both its own top of the reaction and a level 1.1 eV under the gas.", "values": [{"quantity": "energy of the saddle, from the layer and the gas apart", "eV": {"r²SCAN+rVV10": 0.95, "HSE06-D3(BJ)": 0.88, "optB88-vdW": 0.82, "rev-vdW-DF2": 0.99, "ωB97M-V": 1.02}, "agreement": "The slab's 5 methods with dispersion agree on the sign, and span 0.20 eV, or 21% of r²SCAN+rVV10's value."}, {"quantity": "barrier, from the bound precursor to the saddle", "eV": {"r²SCAN+rVV10": 1.56, "HSE06-D3(BJ)": 1.69, "optB88-vdW": 1.46, "rev-vdW-DF2": 1.4, "ωB97M-V": 1.69}, "agreement": "The slab's 5 methods with dispersion span 0.29 eV, or 19% of r²SCAN+rVV10's value."}, {"quantity": "reaction energy with all the products on the surface, from the layer and the gas apart", "eV": {"r²SCAN+rVV10": -0.61, "HSE06-D3(BJ)": -0.65, "optB88-vdW": -0.71, "rev-vdW-DF2": -0.54, "ωB97M-V": -0.56}, "agreement": "The slab's 5 methods with dispersion agree on the sign, and span 0.17 eV, or 28% of r²SCAN+rVV10's value."}, {"quantity": "reaction energy with its last product in the gas, from the layer and the gas apart", "eV": {"r²SCAN+rVV10": 0.17, "HSE06-D3(BJ)": 0.3, "optB88-vdW": 0.32, "rev-vdW-DF2": 0.15, "ωB97M-V": 0.35}, "agreement": "The slab's 5 methods with dispersion agree on the sign, and span 0.20 eV, or 118% of r²SCAN+rVV10's value."}], "states": [{"state": "the reaction's top", "energy_eV": 0.95, "lengths_Å": {"Mo142–S106": 2.46, "Cl145–Si64": 2.56, "Mo142–Cl145": 2.51, "S106–Si64": 2.64}, "height_of_its_Mo_above_the_undisturbed_layer's_highest_heavy_atom_Å": -2.5, "bonded_neighbours_Å": {"Si64": "N65 1.68, N43 1.69, N55 1.71, Cl145 2.56, S106 2.64", "S106": "C107 1.77, Mo142 2.46, Si64 2.64", "Mo142": "O144 1.69, O143 1.69, Cl146 2.29, Cl145 2.51, S106 2.46", "Cl145": "Mo142 2.51, Si64 2.56"}, "bader_charges_e": {"Si64": 3.0, "S106": -0.48, "Mo142": 2.4, "Cl145": -0.61}, "gap_eV": {"r²SCAN+rVV10": 1.24, "HSE06-D3(BJ)": 1.96}, "dipole_e_Å": -0.07}, {"state": "the products on the surface", "energy_eV": -0.61, "lengths_Å": {"Mo142–S106": 2.31, "Cl145–Si64": 2.09, "Mo142–Cl145": 4.27, "S106–Si64": 3.95}, "height_of_its_Mo_above_the_undisturbed_layer's_highest_heavy_atom_Å": -0.5, "bonded_neighbours_Å": {"Si64": "N65 1.68, N43 1.68, N55 1.71, Cl145 2.09", "S106": "C107 1.78, Mo142 2.31", "Mo142": "O143 1.69, O144 1.69, Cl146 2.28, S106 2.31, C107 2.63", "Cl145": "Si64 2.09"}, "bader_charges_e": {"Si64": 3.18, "S106": -0.27, "Mo142": 2.35, "Cl145": -0.8}, "gap_eV": {"r²SCAN+rVV10": 1.73, "HSE06-D3(BJ)": 2.46}, "dipole_e_Å": -0.15}, {"state": "the surface without what leaves", "energy_eV": 0.17, "lengths_Å": {"Cl145–Si64": 2.08}, "bonded_neighbours_Å": {"Si64": "N65 1.67, N43 1.69, N55 1.70, Cl145 2.08", "Cl145": "Si64 2.08"}, "bader_charges_e": {"Si64": 3.19, "Cl145": -0.81}, "gap_eV": {"r²SCAN+rVV10": 3.56, "HSE06-D3(BJ)": 4.33}, "dipole_e_Å": -0.01}]}], "rates": {"celsius": [250, 400, 550], "gas_pressure_Pa": 10, "log10_collisions_with_a_site_per_second": [4.2, 4.2, 4.1], "the_whole_molecule": {"vibrations": "estimated", "entropy_of_adsorption_J_per_mol_K_at_400_C_and_1_bar": -185, "desorption": {"log10_prefactor_per_second_at_400_C": 17.6, "arrhenius_activation_energy_eV_at_400_C": {"r²SCAN+rVV10": 0.61, "optB88-vdW": 0.63, "HSE06-D3(BJ)": 0.8, "ωB97M-V": 0.66}, "log10_rate_constant_per_second": {"r²SCAN+rVV10": [11.7, 13.0, "at once"], "rev-vdW-DF2": ["at once", "at once", "at once"], "optB88-vdW": [11.5, 12.9, "at once"], "HSE06-D3(BJ)": [9.9, 11.6, 12.7], "ωB97M-V": [11.2, 12.6, "at once"]}}, "log10_share_of_sites_taken_if_it_did_not_react": {"r²SCAN+rVV10": [-7.4, -8.9, -9.7], "rev-vdW-DF2": [-9.4, -10.4, -11.0], "optB88-vdW": [-7.3, -8.7, -9.6], "HSE06-D3(BJ)": [-5.7, -7.5, -8.6], "ωB97M-V": [-7.0, -8.5, -9.4], "spread": [3.7, 2.9, 2.4]}}, "reactions": [{"equation": "N–H* + MoO₂Cl₂ → N–MoO₂Cl* + HCl", "vibrations": "calculated and estimated", "over_its_transition_state_from_the_bound_molecule": {"log10_prefactor_per_second_at_400_C": 13.2, "arrhenius_activation_energy_eV_at_400_C": {"r²SCAN+rVV10": 1.41, "rev-vdW-DF2": 1.34, "optB88-vdW": 1.4, "HSE06-D3(BJ)": 1.47, "ωB97M-V": 1.56}, "log10_rate_constant_per_second": {"r²SCAN+rVV10": [-0.4, 2.6, 4.6], "rev-vdW-DF2": [0.3, 3.2, 5.0], "optB88-vdW": [-0.2, 2.8, 4.7], "HSE06-D3(BJ)": [-0.9, 2.2, 4.2], "ωB97M-V": [-1.8, 1.5, 3.7], "spread": [2.1, 1.7, 1.3]}}, "log10_reverse_rate_constant_per_second": {"r²SCAN+rVV10": [8.6, 9.6, 10.3], "rev-vdW-DF2": [8.7, 9.7, 10.3], "optB88-vdW": [8.3, 9.4, 10.1], "HSE06-D3(BJ)": [8.1, 9.2, 9.9], "ωB97M-V": [7.2, 8.5, 9.4], "spread": [1.5, 1.2, 0.9]}, "desorption_of_its_by_product": {"log10_prefactor_per_second_at_400_C": 15.4, "arrhenius_activation_energy_eV_at_400_C": {"r²SCAN+rVV10": 0.33, "optB88-vdW": 0.33, "ωB97M-V": 0.36}, "log10_rate_constant_per_second": {"r²SCAN+rVV10": [12.2, 12.9, "at once"], "rev-vdW-DF2": [13.0, "at once", "at once"], "optB88-vdW": [12.2, 12.9, "at once"], "HSE06-D3(BJ)": [12.6, "at once", "at once"], "ωB97M-V": [11.9, 12.7, 13.2], "spread": [1.1, null, null]}}, "log10_chance_that_a_colliding_molecule_reacts_before_it_leaves": {"r²SCAN+rVV10": [-12.0, -10.4, -9.3], "rev-vdW-DF2": [-13.4, -11.4, -10.1], "optB88-vdW": [-11.7, -10.1, -9.0], "HSE06-D3(BJ)": [-10.8, -9.4, -8.4], "ωB97M-V": [-13.0, -11.1, -9.9], "spread": [2.6, 2.0, 1.7]}, "log10_rate_per_site_per_second_if_it_were_the_only_reaction": {"r²SCAN+rVV10": [-7.8, -6.2, -5.1], "rev-vdW-DF2": [-9.1, -7.2, -6.0], "optB88-vdW": [-7.5, -6.0, -4.9], "HSE06-D3(BJ)": [-6.5, -5.2, -4.3], "ωB97M-V": [-8.8, -6.9, -5.7], "spread": [2.6, 2.0, 1.7]}}, {"equation": "[C₆H₅S]* + MoO₂Cl₂ → Cl* + [C₆H₅S]MoO₂Cl, where the inhibitor's group is in square brackets", "vibrations": "calculated and estimated", "over_its_transition_state_from_the_bound_molecule": {"log10_prefactor_per_second_at_400_C": 12.4, "log10_rate_constant_per_second": {"r²SCAN+rVV10": [-4.0, -0.4, 2.0], "rev-vdW-DF2": [-2.5, 0.8, 3.0], "optB88-vdW": [-3.0, 0.5, 2.6], "HSE06-D3(BJ)": [-5.2, -1.3, 1.2], "ωB97M-V": [-5.2, -1.3, 1.2], "spread": [2.7, 2.1, 1.8]}}, "log10_rate_per_site_per_second_if_it_were_the_only_reaction": {"r²SCAN+rVV10": [-11.5, -9.2, -7.7], "rev-vdW-DF2": [-11.9, -9.5, -8.0], "optB88-vdW": [-10.3, -8.3, -7.0], "HSE06-D3(BJ)": [-10.8, -8.7, -7.3], "ωB97M-V": [-12.2, -9.8, -8.2], "spread": [1.9, 1.5, 1.2]}}]}}, "on_the_layer_with_one_molecule_missing": {"the_layer_alone": {"room_above_the_roomiest_site_Å": 3.8, "gap_eV": {"r²SCAN+rVV10": 3.48, "HSE06-D3(BJ)": 4.44}, "band_edges_from_the_vacuum_eV": {"r²SCAN+rVV10": {"highest_filled": -5.17, "lowest_empty": -1.69}, "HSE06-D3(BJ)": {"highest_filled": -5.8, "lowest_empty": -1.36}}, "dipole_e_Å": 0.08}, "binding": {"value": {"quantity": "adsorption energy of the whole precursor, which is negative where it binds", "eV": {"r²SCAN+rVV10": -1.03, "HSE06-D3(BJ)": -1.24, "optB88-vdW": -1.07, "rev-vdW-DF2": -0.86, "ωB97M-V": -1.0}, "agreement": "The slab's 5 methods with dispersion agree on the sign, and span 0.38 eV, or 37% of r²SCAN+rVV10's value."}, "held_by": "bonding of its Mo to the face's N and hydrogen bonding of its O to the face's H", "shortest_distances_Å": {"its O to the face's H": 1.87, "its Mo to the face's N": 2.34}, "height_of_its_Mo_above_the_undisturbed_layer's_highest_heavy_atom_Å": -0.9, "bader_charge_of_the_bound_molecule_e": -0.19}, "reactions": [{"sort": "exchange of its Cl with the face's N–H", "equation": "N–H* + MoO₂Cl₂ → N–MoO₂Cl* + HCl", "outcome": "DFT converged a saddle, which in the learned potential leads from the whole precursor to the products. On the way in between the inhibitors, the potential found no hump that lay above both its own top of the reaction and a level 1.1 eV under the gas.", "values": [{"quantity": "energy of the saddle, from the layer and the gas apart", "eV": {"r²SCAN+rVV10": 0.31, "HSE06-D3(BJ)": 0.12, "optB88-vdW": 0.25, "rev-vdW-DF2": 0.41, "ωB97M-V": 0.49}, "agreement": "The slab's 5 methods with dispersion agree on the sign, and span 0.37 eV, or 119% of r²SCAN+rVV10's value."}, {"quantity": "barrier, from the bound precursor to the saddle", "eV": {"r²SCAN+rVV10": 1.34, "HSE06-D3(BJ)": 1.36, "optB88-vdW": 1.32, "rev-vdW-DF2": 1.27, "ωB97M-V": 1.49}, "agreement": "The slab's 5 methods with dispersion span 0.22 eV, or 16% of r²SCAN+rVV10's value."}, {"quantity": "reaction energy with all the products on the surface, from the layer and the gas apart", "eV": {"r²SCAN+rVV10": -0.61, "HSE06-D3(BJ)": -0.89, "optB88-vdW": -0.69, "rev-vdW-DF2": -0.51, "ωB97M-V": -0.58}, "agreement": "The slab's 5 methods with dispersion agree on the sign, and span 0.38 eV, or 62% of r²SCAN+rVV10's value."}, {"quantity": "reaction energy with its last product in the gas, from the layer and the gas apart", "eV": {"r²SCAN+rVV10": 0.14, "HSE06-D3(BJ)": -0.12, "optB88-vdW": 0.04, "rev-vdW-DF2": 0.18, "ωB97M-V": 0.09}, "agreement": "The slab's 5 methods with dispersion disagree on the sign, and span 0.30 eV, or 214% of r²SCAN+rVV10's value."}], "states": [{"state": "the reaction's top", "energy_eV": 0.31, "lengths_Å": {"Mo133–N94": 1.98, "N94–H96": 1.26, "Mo133–Cl137": 3.61, "H96–Cl137": 1.6}, "height_of_its_Mo_above_the_undisturbed_layer's_highest_heavy_atom_Å": -0.8, "bonded_neighbours_Å": {"N94": "H95 1.09, H96 1.26, Si71 1.76, Mo133 1.98", "H96": "N94 1.26, Cl137 1.60", "Mo133": "O134 1.68, O135 1.68, N94 1.98, Cl136 2.26", "Cl137": "H96 1.60"}, "bader_charges_e": {"N94": -1.67, "H96": 0.46, "Mo133": 2.5, "Cl137": -0.65}, "gap_eV": {"r²SCAN+rVV10": 1.82, "HSE06-D3(BJ)": 2.49}, "dipole_e_Å": -0.37}, {"state": "the products on the surface", "energy_eV": -0.61, "lengths_Å": {"Mo133–N94": 1.91, "N94–H96": 3.28, "Mo133–Cl137": 3.85, "H96–Cl137": 2.12}, "height_of_its_Mo_above_the_undisturbed_layer's_highest_heavy_atom_Å": -0.7, "bonded_neighbours_Å": {"N94": "H95 1.05, Si71 1.71, Mo133 1.91", "H96": "N72 1.05", "Mo133": "O134 1.68, O135 1.70, N94 1.91, Cl136 2.28", "Cl137": "none"}, "bader_charges_e": {"N94": -1.68, "H96": 0.49, "Mo133": 2.51, "Cl137": -0.74}, "gap_eV": {"r²SCAN+rVV10": 2.62, "HSE06-D3(BJ)": 3.33}, "dipole_e_Å": -0.66}, {"state": "the surface without what leaves", "energy_eV": 0.14, "lengths_Å": {"Mo133–N94": 1.9}, "height_of_its_Mo_above_the_undisturbed_layer's_highest_heavy_atom_Å": -0.6, "bonded_neighbours_Å": {"N94": "H95 1.05, Si71 1.73, Mo133 1.90", "Mo133": "O134 1.69, O135 1.69, N94 1.90, Cl136 2.27"}, "bader_charges_e": {"N94": -1.65, "Mo133": 2.5}, "gap_eV": {"r²SCAN+rVV10": 2.48, "HSE06-D3(BJ)": 3.38}, "dipole_e_Å": -0.42}], "positions_Å": {"the reaction's top": "Si71 1.29 1.36 13.20; N94 0.65 1.64 14.82; H95 -0.10 2.40 14.64; H96 -0.26 0.84 15.17; Mo133 1.60 1.86 16.54; O134 3.15 2.45 16.25; O135 0.77 3.01 17.45; Cl136 1.77 -0.10 17.65; Cl137 -1.59 0.30 15.88"}, "notes_on_the_results": {"doubts": ["Bonds that the equation doesn't show have changed in the products on the surface (N72–H96 formed), and its energy includes that."]}}, {"sort": "an attack at the S that anchors the inhibitor, with a ligand going to the face's Si", "equation": "[C₆H₅S]* + MoO₂Cl₂ → Cl* + [C₆H₅S]MoO₂Cl", "outcome": "DFT converged a saddle, which in the learned potential leads from the whole precursor to the products. On the way in between the inhibitors, the potential found no hump that lay above both its own top of the reaction and a level 1.1 eV under the gas.", "values": [{"quantity": "energy of the saddle, from the layer and the gas apart", "eV": {"r²SCAN+rVV10": 1.1, "HSE06-D3(BJ)": 1.02, "optB88-vdW": 0.96, "rev-vdW-DF2": 1.13, "ωB97M-V": 1.22}, "agreement": "The slab's 5 methods with dispersion agree on the sign, and span 0.26 eV, or 24% of r²SCAN+rVV10's value."}, {"quantity": "barrier, from the bound precursor to the saddle", "eV": {"r²SCAN+rVV10": 2.13, "HSE06-D3(BJ)": 2.26, "optB88-vdW": 2.03, "rev-vdW-DF2": 1.99, "ωB97M-V": 2.22}, "agreement": "The slab's 5 methods with dispersion span 0.27 eV, or 13% of r²SCAN+rVV10's value."}, {"quantity": "reaction energy with all the products on the surface, from the layer and the gas apart", "eV": {"r²SCAN+rVV10": -0.77, "HSE06-D3(BJ)": -0.84, "optB88-vdW": -0.79, "rev-vdW-DF2": -0.63, "ωB97M-V": -0.72}, "agreement": "The slab's 5 methods with dispersion agree on the sign, and span 0.21 eV, or 27% of r²SCAN+rVV10's value."}, {"quantity": "reaction energy with its last product in the gas, from the layer and the gas apart", "eV": {"r²SCAN+rVV10": 0.08, "HSE06-D3(BJ)": 0.25, "optB88-vdW": 0.23, "rev-vdW-DF2": 0.1, "ωB97M-V": 0.24}, "agreement": "The slab's 5 methods with dispersion agree on the sign, and span 0.17 eV, about a value near zero."}], "states": [{"state": "the reaction's top", "energy_eV": 1.1, "lengths_Å": {"Mo133–S97": 2.57, "Cl136–Si63": 2.81, "Mo133–Cl136": 2.72, "S97–Si63": 2.76}, "height_of_its_Mo_above_the_undisturbed_layer's_highest_heavy_atom_Å": -0.9, "bonded_neighbours_Å": {"Si63": "N66 1.72, N53 1.73, N45 1.74, S97 2.76", "S97": "C98 1.77, Mo133 2.57, Si63 2.76", "Mo133": "O134 1.69, O135 1.70, Cl137 2.29, Cl136 2.72, N94 2.50, S97 2.57", "Cl136": "Mo133 2.72"}, "bader_charges_e": {"Si63": 2.92, "S97": -0.36, "Mo133": 2.44, "Cl136": -0.68}, "gap_eV": {"r²SCAN+rVV10": 1.7, "HSE06-D3(BJ)": 2.47}, "dipole_e_Å": -0.43}, {"state": "the products on the surface", "energy_eV": -0.77, "lengths_Å": {"Mo133–S97": 2.38, "Cl136–Si63": 2.09, "Mo133–Cl136": 4.14, "S97–Si63": 4.35}, "height_of_its_Mo_above_the_undisturbed_layer's_highest_heavy_atom_Å": -0.2, "bonded_neighbours_Å": {"Si63": "N53 1.72, N66 1.74, N45 1.75, Cl136 2.09", "S97": "C98 1.77, Mo133 2.38", "Mo133": "O134 1.70, O135 1.70, Cl137 2.28, N94 2.35, S97 2.38", "Cl136": "Si63 2.09"}, "bader_charges_e": {"Si63": 3.15, "S97": -0.37, "Mo133": 2.41, "Cl136": -0.8}, "gap_eV": {"r²SCAN+rVV10": 1.9, "HSE06-D3(BJ)": 2.68}, "dipole_e_Å": -0.47}, {"state": "the surface without what leaves", "energy_eV": 0.08, "lengths_Å": {"Cl136–Si63": 2.11}, "bonded_neighbours_Å": {"Si63": "N53 1.73, N66 1.74, N45 1.75, Cl136 2.11", "Cl136": "Si63 2.11"}, "bader_charges_e": {"Si63": 3.14, "Cl136": -0.81}, "gap_eV": {"r²SCAN+rVV10": 3.5, "HSE06-D3(BJ)": 4.46}, "dipole_e_Å": 0.07}]}], "rates": {"celsius": [250, 400, 550], "gas_pressure_Pa": 10, "log10_collisions_with_a_site_per_second": [4.2, 4.2, 4.1], "the_whole_molecule": {"vibrations": "estimated", "entropy_of_adsorption_J_per_mol_K_at_400_C_and_1_bar": -179, "desorption": {"log10_prefactor_per_second_at_400_C": 17.3, "arrhenius_activation_energy_eV_at_400_C": {"r²SCAN+rVV10": 1.07, "rev-vdW-DF2": 0.9, "optB88-vdW": 1.11, "HSE06-D3(BJ)": 1.28, "ωB97M-V": 1.04}, "log10_rate_constant_per_second": {"r²SCAN+rVV10": [6.9, 9.2, 10.7], "rev-vdW-DF2": [8.6, 10.6, 11.8], "optB88-vdW": [6.6, 9.0, 10.5], "HSE06-D3(BJ)": [5.0, 7.7, 9.5], "ωB97M-V": [7.2, 9.5, 10.9], "spread": [3.6, 2.9, 2.3]}}, "log10_share_of_sites_taken_if_it_did_not_react": {"r²SCAN+rVV10": [-2.7, -5.1, -6.6], "rev-vdW-DF2": [-4.4, -6.4, -7.6], "optB88-vdW": [-2.4, -4.8, -6.4], "HSE06-D3(BJ)": [-0.8, -3.6, -5.3], "ωB97M-V": [-3.0, -5.3, -6.8], "spread": [3.6, 2.8, 2.3]}}, "reactions": [{"equation": "N–H* + MoO₂Cl₂ → N–MoO₂Cl* + HCl", "vibrations": "calculated and estimated", "over_its_transition_state_from_the_bound_molecule": {"log10_prefactor_per_second_at_400_C": 13.2, "arrhenius_activation_energy_eV_at_400_C": {"r²SCAN+rVV10": 1.35, "rev-vdW-DF2": 1.27, "optB88-vdW": 1.32, "HSE06-D3(BJ)": 1.36, "ωB97M-V": 1.5}, "log10_rate_constant_per_second": {"r²SCAN+rVV10": [0.3, 3.1, 5.0], "rev-vdW-DF2": [1.0, 3.7, 5.4], "optB88-vdW": [0.5, 3.3, 5.1], "HSE06-D3(BJ)": [0.1, 3.0, 4.9], "ωB97M-V": [-1.2, 2.0, 4.1], "spread": [2.2, 1.7, 1.3]}}, "log10_reverse_rate_constant_per_second": {"r²SCAN+rVV10": [4.3, 6.3, 7.6], "rev-vdW-DF2": [4.4, 6.3, 7.6], "optB88-vdW": [4.1, 6.1, 7.4], "HSE06-D3(BJ)": [3.4, 5.6, 7.0], "ωB97M-V": [2.8, 5.1, 6.6], "spread": [1.6, 1.2, 1.0]}, "desorption_of_its_by_product": {"log10_prefactor_per_second_at_400_C": 15.1, "arrhenius_activation_energy_eV_at_400_C": {"r²SCAN+rVV10": 0.74, "rev-vdW-DF2": 0.67, "optB88-vdW": 0.72, "HSE06-D3(BJ)": 0.76, "ωB97M-V": 0.66}, "log10_rate_constant_per_second": {"r²SCAN+rVV10": [8.0, 9.6, 10.5], "rev-vdW-DF2": [8.6, 10.1, 11.0], "optB88-vdW": [8.1, 9.7, 10.6], "HSE06-D3(BJ)": [7.8, 9.4, 10.4], "ωB97M-V": [8.7, 10.1, 11.0], "spread": [0.9, 0.7, 0.6]}}, "log10_chance_that_a_colliding_molecule_reacts_before_it_leaves": {"r²SCAN+rVV10": [-6.6, -6.1, -5.7], "rev-vdW-DF2": [-7.6, -6.9, -6.3], "optB88-vdW": [-6.1, -5.7, -5.3], "HSE06-D3(BJ)": [-4.8, -4.7, -4.5], "ωB97M-V": [-8.4, -7.5, -6.8], "spread": [3.6, 2.8, 2.3]}, "log10_rate_per_site_per_second_if_it_were_the_only_reaction": {"r²SCAN+rVV10": [-2.4, -1.9, -1.6], "rev-vdW-DF2": [-3.4, -2.7, -2.2], "optB88-vdW": [-1.9, -1.5, -1.2], "HSE06-D3(BJ)": [-0.7, -0.5, -0.4], "ωB97M-V": [-4.2, -3.3, -2.7], "spread": [3.5, 2.8, 2.3]}}, {"equation": "[C₆H₅S]* + MoO₂Cl₂ → Cl* + [C₆H₅S]MoO₂Cl, where the inhibitor's group is in square brackets", "vibrations": "estimated", "over_its_transition_state_from_the_bound_molecule": {"log10_prefactor_per_second_at_400_C": 13.2, "log10_rate_constant_per_second": {"r²SCAN+rVV10": [-7.9, -3.2, -0.2], "rev-vdW-DF2": [-6.5, -2.1, 0.7], "optB88-vdW": [-6.9, -2.4, 0.4], "HSE06-D3(BJ)": [-9.1, -4.1, -0.9], "ωB97M-V": [-8.7, -3.8, -0.7], "spread": [2.6, 2.0, 1.6]}}, "log10_rate_per_site_per_second_if_it_were_the_only_reaction": {"r²SCAN+rVV10": [-10.5, -8.2, -6.7], "rev-vdW-DF2": [-10.9, -8.5, -7.0], "optB88-vdW": [-9.3, -7.3, -5.9], "HSE06-D3(BJ)": [-9.9, -7.7, -6.3], "ωB97M-V": [-11.7, -9.1, -7.5], "spread": [2.4, 1.8, 1.6]}}]}}, "run_times": ["annealing of the layer with the learned potential PET-MAD and D3(BJ), 2 runs (132 to 141 atoms): 276 to 495 s each on 16 vCPUs (AMD EPYC, Intel Xeon).", "search for the precursor's poses on the layer with the learned potential PET-MAD and D3(BJ), 2 runs (137 to 146 atoms): 636 to 709 s each on 16 vCPUs (AMD EPYC, Intel Xeon).", "search for the precursor's reaction in the layer with the learned potential PET-MAD and D3(BJ), 4 runs (137 to 146 atoms): 1,745 to 2,751 s each on 16 vCPUs (Intel Xeon).", "r²SCAN+rVV10 relaxation of a molecule in the DFT code, with the learned potential PET-MAD choosing the steps, 4 runs (2 to 16 atoms): 15 to 70 s each on 8 vCPUs (AMD EPYC).", "r²SCAN+rVV10 single point of a molecule in the DFT code, with a search for lower electronic states, 4 runs (2 to 16 atoms): 16 to 91 s each on 8 vCPUs (AMD EPYC).", "r²SCAN+rVV10 relaxation, with the learned potential PET-MAD choosing the steps, 13 runs (121 to 146 atoms): 23 to 339 s each on 16 vCPUs (AMD EPYC, Intel Xeon).", "anneals by molecular dynamics, and relaxations with a learned potential, and not DFT, 6 runs (137 to 146 atoms): 58 to 199 s each on one shared H100.", "r²SCAN+rVV10 single point, with a search for lower electronic states, 16 runs (121 to 146 atoms): 81 to 294 s each on 16 vCPUs (AMD EPYC, Intel Xeon).", "r²SCAN+rVV10 search for a saddle in the DFT code, with the learned potential PET-MAD choosing the steps, 4 runs (137 to 146 atoms): 81 to 98 s each on 16 vCPUs (AMD EPYC, Intel Xeon).", "rev-vdW-DF2 single point, with a search for lower electronic states, 2 runs (132 to 141 atoms): 33 to 34 s each on 16 vCPUs (AMD EPYC).", "optB88-vdW single point, with a search for lower electronic states, 2 runs (132 to 141 atoms): 29 to 34 s each on 16 vCPUs (AMD EPYC).", "HSE06-D3(BJ) single point, with a search for lower electronic states, 2 runs (132 to 141 atoms): 15 to 19 s each on one H100.", "ωB97M-V single point, with a search for lower electronic states, 2 runs (132 to 141 atoms): 32 to 34 s each on one H100.", "rev-vdW-DF2 single point of a molecule in the DFT code, with a search for lower electronic states, 4 runs (2 to 16 atoms): 15 to 135 s each on 8 vCPUs (AMD EPYC, Intel Xeon).", "optB88-vdW single point of a molecule in the DFT code, with a search for lower electronic states, 4 runs (2 to 16 atoms): 11 to 136 s each on 8 vCPUs (AMD EPYC, Intel Xeon).", "HSE06-D3(BJ) single point of a molecule in the DFT code, with a search for lower electronic states, 2 runs (2 to 5 atoms): 14 to 23 s each on 8 vCPUs (AMD EPYC).", "ωB97M-V single point of a molecule in the DFT code, with a search for lower electronic states, 2 runs (2 to 5 atoms): 35 to 38 s each on 8 vCPUs (AMD EPYC).", "HSE06-D3(BJ) single point of a molecule in the DFT code, with a search for lower electronic states, 2 runs (16 atoms): 12 to 15 s each on one H100.", "ωB97M-V single point of a molecule in the DFT code, with a search for lower electronic states, 2 runs (16 atoms): 30 to 33 s each on one H100.", "rev-vdW-DF2 single points on 7 structures in the DFT code, with a search for lower electronic states, 2 runs (137 to 146 atoms): 266 to 389 s each on 16 vCPUs (AMD EPYC, Intel Xeon).", "optB88-vdW single points on 7 structures in the DFT code, with a search for lower electronic states, 2 runs (137 to 146 atoms): 263 to 287 s each on 16 vCPUs (AMD EPYC).", "HSE06-D3(BJ) single points on 7 structures in the DFT code, with a search for lower electronic states, 2 runs (137 to 146 atoms): 107 to 115 s each on one H100.", "ωB97M-V single points on 7 structures in the DFT code, with a search for lower electronic states, 2 runs (137 to 146 atoms): 209 to 225 s each on one H100.", "r²SCAN+rVV10 force constants by finite differences in the DFT code, 7 runs (132 to 146 atoms): 152 to 2,309 s each on 16 vCPUs (AMD EPYC, Intel Xeon).", "r²SCAN+rVV10 force constants by finite differences in the DFT code (5 atoms): 143 s on 8 vCPUs (AMD EPYC)."]}